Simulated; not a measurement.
{"formula": "Sr2EuNbO6", "space_group": "P2_1/c", "property": "relaxed structure and formation energy", "method": {"name": "r²SCAN", "program": "dft", "known_error": "On oxides and halides in our tests, it missed measured formation enthalpies by 0.07 eV per atom and volumes by 1% on average. Its competing phases and elements may have used any of our builds. Put on one zero, their energies agreed within 0.13 meV per atom in nine of ten, but about one magnetic run in fifty ended in another state."}, "notes": ["A learned potential took the relaxation's first steps, and DFT finished it. No distortion of lower symmetry was looked for, except any that an order of spins or orbitals brings, so the crystal may be unstable against one.", "The hull is built from a list of measured and predicted phases of these elements, in the same method. Most of those were relaxed by a learned potential and then loosely by DFT, which in a few left the potential's cell as it was.", "In our tests the cohesive energies of 22 transition metals missed by 0.4 eV per atom on average, and a compound carries its elements' errors in proportion.", "A label such as O1 counts that element's sites, in the structure's order.", "r²SCAN puts Eu's filled 4f levels too high, which narrows the gap of a compound of divalent Eu or closes it, and its volume can be 5% too small. It also binds trivalent Eu too weakly, by about 0.6 eV for each Eu atom beyond its usual error, in our test against measurement.", "Beside the open 4f shell of trivalent Ce, Eu or Yb, the gap in r²SCAN usually opens at the 4f levels, and was 4 to 8 times too narrow in our tests on five oxides.", "r²SCAN can choose the wrong magnetic order, or give one to a crystal that really has none."], "caution": "Some of these results are doubtful; see the notes after them.", "structure": {"cell": {"a": 5.849, "b": 5.944, "c": 10.121, "beta": 124.96}, "sites": [["Sr", "4e", 0.2595, 0.041, 0.7491], ["Eu", "2a", 0, 0, 0], ["Nb", "2d", 0.5, 0, 0.5], ["O", "4e", 0.1793, 0.0329, 0.2686], ["O", "4e", 0.271, 0.6932, 0.0436], ["O", "4e", 0.3639, 0.2271, 0.0526]], "relaxed_in": "r²SCAN", "before_relaxation": {"source": "a guess, made by putting other elements into another crystal's structure, and relaxing or resizing it with learned potentials", "space_group": "P2_1/c", "cell": {"a": 5.854, "b": 5.97, "c": 10.164, "beta": 124.93}, "sites": [["Sr", "4e", 0.2596, 0.0423, 0.7488], ["Eu", "2a", 0, 0, 0], ["Nb", "2d", 0.5, 0, 0.5], ["O", "4e", 0.1765, 0.0324, 0.267], ["O", "4e", 0.2697, 0.6932, 0.045], ["O", "4e", 0.3624, 0.225, 0.0521]]}}, "values": {"formation_energy_eV_per_atom": -3.181, "energy_above_hull_meV_per_atom": 0, "cohesive_energy_eV_per_atom": 6.11, "band_gap_eV": 0.57, "gap_is_direct": false, "least_direct_gap_eV": 0.65, "density_g_per_cm3": 5.94, "volume_Å3_per_atom": 14.42, "magnetic_order": "ferromagnetic", "kind_of_order_is_decided_in_this_method": false, "net_moment_μB_per_formula_unit": 6.0, "dimensions_of_bonding": 3, "is_polar": false, "nearest_neighbours_Å": {"Nb–O": 2.0, "Eu–O": 2.29, "Sr–O": 2.51}, "neighbours": {"Sr": "8 O at 2.51 to 2.98 Å [2 more O at 3.42 to 3.46 Å]", "Eu": "6 O (4 at 2.29 and 2 at 2.31 Å) [EuO₆ octahedron, angles 87 to 93°]", "Nb": "6 O (4 at 2.00 and 2 at 2.01 Å) [NbO₆ octahedron]", "O1": "1 Nb at 2.00 Å, 1 Eu at 2.29 Å and 2 Sr at 2.51 and 2.60 Å", "O2": "1 Nb at 2.00 Å, 1 Eu at 2.29 Å and 3 Sr (1 at 2.54, 1 at 2.80 and 1 at 2.95 Å)", "O3": "1 Nb at 2.01 Å, 1 Eu at 2.31 Å and 3 Sr (1 at 2.52, 1 at 2.76 and 1 at 2.98 Å)"}, "shortest_distances_of_other_pairs_Å": {"Sr–Eu": 3.42, "Sr–Nb": 3.43}, "lowest_mixture_of_other_formulas": [{"formula": "Sr4Nb2O9", "space_group": "P6_3/m", "share_of_atoms": 0.75, "formation_energy_eV_per_atom": -3.182, "structure_is_from": "the Materials Project"}, {"formula": "Eu2O3", "space_group": "Ia-3", "share_of_atoms": 0.25, "formation_energy_eV_per_atom": -3.137}], "energy_above_that_mixture_meV_per_atom": -10}, "notes_on_the_results": {"notes": ["The lowest orders that were compared lie within 1 meV per magnetic atom of each other, so in this method the crystal would order only below about 10 K, if at all, unless other pairs of spins couple more strongly.", "Through its 8 O, Sr shares faces with 1 Eu and 1 Nb, edges with 4 Sr, 2 Eu and 2 Nb, and corners with 6 Sr, 1 Eu and 1 Nb. Through its 6 O, Eu shares faces with 2 Sr, edges with 4 Sr, and corners with 2 Sr and 6 Nb. Through its 6 O, Nb shares faces with 2 Sr, edges with 4 Sr, and corners with 2 Sr and 6 Eu.", "The formation energy is relative to fcc Sr (ferromagnetic in r²SCAN, unlike the real metal; the moments lower that metal by about 8 meV per Sr atom), distorted bcc Eu (antiferromagnetic in r²SCAN), bcc Nb and O₂ molecules.", "Learned potentials relaxed some other structures of this formula and put them higher, and DFT didn't calculate them, so one may still be lower. The nearest are in space groups Pn-3 and Fm-3m, and are estimated to lie about 35 and 100 meV per atom higher.", "The relaxed crystal is itself among the listed phases, one built by analogy with a form of Sr₂YNbO₆.", "Its Eu has a moment of about 6 μB, which marks it as trivalent, or nearly so. The real trivalent ion has no moment in its ground state, since its orbital moment, which is left out here, cancels its spin. r²SCAN also puts its one empty majority-spin 4f level at or just above the Fermi level, which closes any real gap or makes it far too narrow.", "The magnetic order is undecided, since the lowest states are too close to rank with confidence.", "The gap depends on the order: in r²SCAN and on the same k-points, another state, with opposed spins and no net moment, has a gap that is 0.10 eV wider.", "The band gap is indirect, from Γ to the zone-boundary point k = (0.5, 0, 0). Both edges of the gap belong to the majority spin. The least direct gap within one spin lies at the zone-boundary point k = (0.5, 0, 0). Here k is in the reciprocal axes of the conventional cell."]}, "run_times": {"relaxation_and_ground_state": ["The learned potential PET-OMat, first guess at the structure, which DFT may not use (20 atoms): 13 s on 4 vCPUs (AMD EPYC).", "r²SCAN single point (20 atoms, 36 k-points, spin-polarised): 53 s on 4 vCPUs (Intel Xeon).", "r²SCAN single point, 13 runs (spin-polarised): from 16 s (20 atoms, 72 k-points, light settings) to 58 s (40 atoms, 32 k-points, light settings) on 16 vCPUs (Intel Xeon), summing to 7.8 min.", "r²SCAN relaxation (20 atoms, 72 k-points, spin-polarised, 5 steps): 19 s on 16 vCPUs (Intel Xeon).", "r²SCAN single point with band energies, 3 runs (20 atoms, 140 k-points, spin-polarised): from 38 s (bands at 20 k-points) to 76 s (bands at 36 k-points) on 16 vCPUs (Intel Xeon), summing to 2.6 min.", "Together these used 2.9 vCPU-hours."]}}